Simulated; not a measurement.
{"formula": "KSnVSe4", "space_group": "Pm", "property": "orbital make-up of the electronic states", "method": {"name": "r²SCAN+rVV10, with Löwdin's projections of the states", "program": "our DFT code", "known_error": "In our tests on 61 crystals, our DFT code and VASP agreed within 0.05 eV on a centre and 1 point on a share nine times in ten, but another choice of orbitals often changes a share by 10 to 60% of itself, and typically moves a centre by 0.1 eV, or by 0.3 for an early metal's d and 0.7 for a metal's p."}, "notes": ["Our DFT code projects the states on free atoms' orbitals, made orthogonal by Löwdin's method, and our own script averages over energy, so counts and shares are approximate.", "A shell's centre is the mean energy of the middle 80% of its filled states, over all its element's atoms, and its marks are the means around their 10% and 90% points. Its count includes its share of the bonds, so a formally empty shell has one too.", "Energies are from the valence-band top, and states are counted down to −17 eV. A shell may have gaps between its marks, so its centre is a mean and needn't be a level. Weight in a distant band can pull a mark far out, and the centre too.", "The shares of the highest filled and the lowest empty state are means over any states that are degenerate with them. Those within 0.3 eV can differ, since a flatter band nearby can outweigh that state.", "The rest of the states lies in shells that aren't named, such as most elements' outer s, or in no orbital, as between the atoms. Most metals' empty p shells aren't projected on, so their neighbours' counts and shares take in part of that weight.", "These states are calculated without spin–orbit coupling, which would split Se 4p and Sn 5p.", "The remaining notes are on the crystal's structure and ground state.", "Without a U, the gap in r²SCAN+rVV10 of a compound with moments on an open d shell can be several times too narrow.", "r²SCAN+rVV10 can choose the wrong magnetic order, or give one to a crystal that really has none."], "structure": {"cell": {"a": 6.624, "b": 3.772, "c": 8.145, "beta": 106.6}, "sites": [["K", "1a", 0, 0, 0], ["Sn", "1b", 0.3414, 0.5, 0.4947], ["V", "1a", 0.8431, 0, 0.4924], ["Se", "1a", 0.2295, 0, 0.6878], ["Se", "1a", 0.4566, 0, 0.3013], ["Se", "1b", 0.7525, 0.5, 0.6766], ["Se", "1b", 0.9315, 0.5, 0.3072]], "relaxed_in": "r²SCAN+rVV10", "starting_structure": "a calculated one, made by putting other elements into a structure from the Materials Project or the Crystallography Open Database and relaxing it with the learned potential PET-OMat"}, "values": {"filled_shells": {"K 3p": {"electrons_per_atom": 6.0, "centre_eV": -13.9, "lower_mark_eV": -14.1, "upper_mark_eV": -13.6}, "Sn 5s": {"electrons_per_atom": 1.3, "centre_eV": -7.5, "lower_mark_eV": -13.3, "upper_mark_eV": -4.1}, "Sn 5p": {"electrons_per_atom": 2.0, "centre_eV": null, "lower_mark_eV": null, "upper_mark_eV": -1.8}, "V 3d": {"electrons_per_atom": 3.6, "centre_eV": -1.5, "lower_mark_eV": -4.1, "upper_mark_eV": -0.2}, "Se 4p": {"electrons_per_atom": 4.7, "centre_eV": -2.28, "lower_mark_eV": -4.5, "upper_mark_eV": -0.7}}, "shares_within_0.3_eV_of_the_valence_band_top_percent": {"V 3d": 53, "Se 4p": 42, "Sn 5p": 3, "Sn 5s": 2, "the rest": 2}, "shares_within_0.3_eV_of_the_conduction_band_bottom_percent": {"V 3d": 83, "Se 4p": 13, "the rest": 4}, "shares_of_the_highest_filled_state_percent": {"Se 4p": 68, "V 3d": 28, "Sn 5p": 2, "Sn 5s": 1, "the rest": 1}, "shares_of_the_lowest_empty_state_percent": {"V 3d": 87, "Se 4p": 7, "Sn 5s": 1, "the rest": 6}}, "ground_state": {"method": "r²SCAN+rVV10", "program": "our DFT code", "energy_above_hull_meV_per_atom": 17, "magnetic_order": "antiferromagnetic"}, "notes_on_the_results": {"notes": ["Part of Sn 5p lies far down, among the s bands, which pull its lower mark down to −12.8 eV, and can pull its centre too, which comes out at −5.43 eV, so neither is given as a value.", "The highest energy at which K 3p holds most of the states is −13.74 eV, with no empty range between that and the next filled states."]}, "run_times": {"this_property": ["Our DFT code, r²SCAN+rVV10 single point with density of states (14 atoms, 100 k-points, 567-point k-mesh for the density of states, spin-polarised): 2.7 min on 16 vCPUs (Intel Xeon)."]}}